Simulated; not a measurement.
{"film": "amorphous In–Ga–Zn oxide (In:Ga:Zn = 3:1:1)", "defect": "one added H", "series": "Added H atoms in amorphous In–Ga–Zn oxide (In:Ga:Zn = 3:1:1), from site to site", "method": "Plane-wave PAW DFT in our DFT code, at the one k-point (¼, ¼, ¼) and at the film's own fixed lattice. r²SCAN found the structures, with the middle of a smooth cutoff at 330 eV in the searches and then at 540 eV. HSE06, DD-PBE0 and HISS are single points at those structures, at 510 eV. DD-PBE0 has 1/ε∞ = 0.26 of exact exchange, by the film's calculated ε∞, and HISS is a double range-separated hybrid. An even number of electrons was relaxed without spin, and then tested for a lower magnetic state in r²SCAN, but in the hybrids only at saddles with a narrow gap. \"HSE06, relaxed\" is no single point, but has each structure converged again in HSE06. At each charge DFT relaxed starting structures about the site, and for a full shell that stayed there a learned potential proposed more. The lowest form at the site was taken, which needn't be the lowest in the cell. Where hops were searched, it then settled, step by step, into any lower minimum that it reaches with its electrons kept, either over less than 0.2 eV or, if that minimum is no hop away, by a way no higher than its lowest hop. Values are for the settled form unless they say otherwise. H was searched throughout one sphere, of radius 3.5 Å about an O, so its forms lie at different places. At +1 it's a hydroxyl. At −1 it was searched as H⁻ on metal, and separately as a hydroxyl beside two electrons that metals trap within 4.2 Å of the H, and a level takes the lower of those in each method unless it says otherwise. That second search mostly began by drawing two metals together as the O between them made way. It had no learned potential, hops or settling, so how fast its form arises is unknown, and charge 0 wasn't started from it. A formation energy has the Fermi level at the conduction edge, counts O from ½O₂ and H from ½H₂ at rest, and has Kumagai and Oba's correction for a charge's images. A level (q/q′) is the Fermi level at which those charges tie. Levels are counted from the same method's conduction edge in the perfect cell, with its atoms at rest, so a negative one is in the gap and a positive one in the band. That edge is at Γ, from a 2×2×2 mesh. Electrons that spread over more than a quarter of the atoms are the band's, and give no value. Atoms' shares and charges, lengths and harmonic wavenumbers are r²SCAN's. A free energy adds the ideal gas and three modes for each atom that comes or goes, and no other change in the film's vibrations or edges. To see whether the glass itself had relaxed, each full shell's form was undone, with any missing O put back in the best of up to 25 holes. A form one hop away wasn't, and may include such a gain. It's the end of one of the lowest few hops, and others may end lower. In, Ga and Zn count as bonded to O within 2.65, 2.35 and 2.5 Å, and to H within 2.45, 2.2 and 2.25. A bond to O is broken or made if it passes that by 0.15 Å on both sides. Coordinates are in Å from the O, the vacant site, the H or the middle of two H.", "film's_making": "The film is modelled by 8 cubic, periodic and stoichiometric cells of 168 atoms, with no surface and no hydrogen of their own. A learned potential cooled each from a melt, at 10 K/ps from 1,900 to 700 K, at no pressure. r²SCAN relaxed the cells to zero pressure, though a cube keeps a shear stress of about 1 GPa, and aged them: it put a vacancy (neutral, and +2) or a proton at each O, or a hydride beside each metal atom, relaxed, undid that and relaxed again, and kept any form that was over 0.04 eV lower with no O–O or metal–metal bond. A wider search can still find lower ones. A sputtered or ALD film isn't made so, and its structure may differ.", "known_errors": "At 34 sites r²SCAN's search was repeated with twice the effort and another seed. Of their 60 forms, 49 kept their energy within 0.05 eV. Seven came out lower, by up to 0.4 eV (about 30% of r²SCAN's gap), and four higher, by up to 0.75. Forms in five compositions were relaxed again in cells eight times as large, in r²SCAN at the lower cutoff and with no new search. Some bare vacancies then gave their electrons to the band, and fell by 0.4 to 1.5 eV (30% of r²SCAN's gap or more), so the small cell can hold forms that a film wouldn't. They were all three neutral ones whose filled level lay within 0.3 eV of the conduction edge, three of 13 from there to 0.7, and seven of nine at +1 within 0.6, but none of 13 deeper forms. With electrons kept at the defect, 39 levels moved by 0.05 eV (root mean square; 4% of that gap), and 81 formation energies by 0.06, but 20 others, in which more than five atoms move over 0.5 Å, by 0.18 (15%). At the same structures, 16 r²SCAN levels differed in VASP by 0.04 eV, and 40 formation energies by 0.07 (root mean squares; 3 and 5% of the gap). From each method's conduction edge, 29 levels lay on average 0.57 eV higher in r²SCAN than in the RPA with G₀W₀'s edge, and 0.40 higher in HSE06 (19 and 14% of G₀W₀'s gap). DD-PBE0's and HISS's differed from the RPA's by 2 and 5% of it (root mean squares), though their gaps are 17% wider. Those tests were made before the hydroxyl was searched at −1. With about twice the starts its energy stayed within 0.05 eV at 17 of 24 sites, fell at six, by up to 0.3 eV (about 25% of r²SCAN's gap), and rose at one, by 0.4. A site then also starts from the whole cell's other minima, which lowered about one in eight, by a median of 0.3 eV and up to 1.2. Others may be missed by as much. In cells eight times as large, 20 forms with two electrons trapped beside one H were relaxed again too. Five of the nine whose filled level lay over r²SCAN's conduction edge or within 0.3 eV of it gave them to the band, but none of 11 deeper ones. With their electrons kept, their levels moved by 0.05 eV (root mean square; 3% of r²SCAN's gap). With the hydroxyl, 13 r²SCAN levels differed in VASP by 0.02 eV (2% of the gap), and 11 lay on average 0.57 eV over the RPA's, HSE06's 0.36 over, DD-PBE0's 0.04 under and HISS's 0.06 over (19, 12, 1 and 2% of G₀W₀'s gap). The correction for images puts its whole charge at the H, which by a model of two point charges lowers its level by about 0.02 eV.", "lab_check": "We found no measured thermodynamic level or formation energy of this defect in an amorphous film, so those and their trends with composition are unchecked. r²SCAN and HSE06 make H a shallow donor in crystalline ZnO, In₂O₃ and β-Ga₂O₃, as H or muonium is observed to be, while DD-PBE0 and HISS put its (+1/−1) level 0.3 eV under β-Ga₂O₃'s conduction edge. In dense amorphous InGaZnO₄ each method makes the lowest H⁺ stabler than the lowest H⁻ up to the conduction edge, in all eight cells, and in HSE06 no neutral atom was stable at any of 58 sites, as measured carriers and muons imply. A hydroxyl beside two trapped electrons, which was searched after that check, is stabler than the cell's lowest H⁺ at the edge in one of them in DD-PBE0 and HISS, and in none in r²SCAN or HSE06. With no bar set, H⁻'s filled level there (at the 50 or so sites where it stood out from the valence band) was on average 27% shallower in HSE06 than a measured state that grows with H but may be OH's, and 3 to 6% deeper in HISS and DD-PBE0. Five of hydrogen's harmonic wavenumbers in crystalline ZnO and In₂O₃ were 5.3% from measured ones in r²SCAN (root mean square, with the stretches' anharmonicity taken out), which just misses our bar of 5%. HSE06's gap of amorphous InGaZnO₄ is 21% under measured ones, and DD-PBE0's and HISS's are 8 to 9% over.", "cell": {"atoms": "In42 Ga14 Zn14 O98", "side_Å": 13.04, "film's_density_g/cm³": 6.27}, "site": "cell 6, site 84, an O that was chosen at random, apart from its cell's others", "cell's_gap_eV": {"r²SCAN": 1.22, "HSE06": 2.29, "DD-PBE0": 3.08, "HISS": 3.23, "HSE06, relaxed": 2.36}, "calculated_static_permittivity_in_the_correction": 13.9, "charges": [{"charge": "+1", "starting_structures": "52, of which 16 went to another place or bonding", "hydrogen_is": "a hydroxyl", "hydrogen": [{"nearest_O_Å": 0.993, "next_O_Å": 1.82, "between_those_O_Å": 2.81, "nearest_O's_metals": "In at 2.17 Å (5 O), In at 2.37 Å (6 O), In at 2.55 Å (6 O)", "Bader_charge_e": 0.59}], "from_the_chosen_site_Å": 2.66, "film's_change": {"furthest_move": "O by 0.71 Å", "move_over_0.5_Å": "1 O", "bonds_broken": "1 In–O", "bonds_made": "1 In–O and 1 Zn–O"}, "atoms_within_3.5_Å_xyz": "H 0.00 0.00 0.00; O 0.06 0.39 0.91; O -0.39 -0.82 -1.58; In -2.08 0.73 0.93; Zn 1.57 -0.47 -1.96; In 1.90 -1.02 1.38; O 2.55 0.15 -0.38; O 0.75 -2.45 0.49; O -1.89 1.69 -0.92; In 2.09 1.92 0.80; Ga -0.08 -2.68 -1.25; In -1.97 0.11 -2.68; O 0.88 3.28 -0.19; In -0.21 2.92 -1.81", "H's_wavenumbers_cm⁻¹": [3192, 1233, 841], "formation_energy_eV": {"r²SCAN": -0.94, "HSE06": -0.8, "DD-PBE0": -0.46, "HISS": -0.4, "HSE06, relaxed": -0.75}, "of_which_the_images'_correction_in_r²SCAN_eV": 0.09, "to_add_for_a_free_energy_eV": {"for its H, against 0.05 bar of H₂": {"100 °C": 0.44}}}, {"charge": "0", "searched_without": "any start from the hydroxyl beside trapped electrons, which with one electron may be a form too, and the lowest", "starting_structures": "2, of which 2 gave electrons to the conduction band", "no_form": "r²SCAN found none here, and the hybrids weren't tried."}, {"charge": "−1", "searched_as": "H⁻ on metal", "starting_structures": "45, of which 3 went to another place or bonding and 10 gave electrons to the conduction band", "hydrogen_is": "H on metal", "hydrogen": [{"nearest_O_Å": 2.461, "its_metals": "In at 1.73 Å (5 O)", "Bader_charge_e": -0.38}], "from_the_chosen_site_Å": 3.27, "film's_change": {"furthest_move": "Ga by 0.50 Å", "bonds_broken": "1 Ga–O"}, "atoms_within_3.5_Å_xyz": "H 0.00 0.00 0.00; In -0.72 1.57 0.14; Ga 0.67 -1.50 -1.81; O 1.97 -1.39 -0.47; O -0.73 -2.25 -0.78; O 1.51 2.05 0.69; O -0.61 -1.21 2.28; O 0.81 0.15 -2.59; O -2.70 0.44 0.08; Ga -0.56 -2.60 1.07; In 2.83 0.24 0.46; O -0.62 1.95 2.39; In 0.54 0.31 3.11; O -0.62 2.68 -1.70", "H's_wavenumbers_cm⁻¹": [1791, 706, 499], "highest_filled_Kohn–Sham_level_with_over_8%_on_H,_where_near_or_over_the_valence_edge_eV": {"r²SCAN": -0.8, "HSE06": -1.61, "DD-PBE0": -2.38, "HISS": -2.38, "HSE06, relaxed": -1.7}, "formation_energy_eV": {"r²SCAN": 1.54, "HSE06": 1.25, "DD-PBE0": 0.89, "HISS": 0.67, "HSE06, relaxed": 1.24}, "of_which_the_images'_correction_in_r²SCAN_eV": 0.08, "to_add_for_a_free_energy_eV": {"for its H, against 0.05 bar of H₂": {"100 °C": 0.3, "250 °C": 0.41}}}, {"charge": "−1", "searched_as": "a hydroxyl beside two trapped electrons", "starting_structures": "98, of which 57 gave electrons to the conduction band, 14 went to another place or bonding and 4 trapped their charge elsewhere in the film", "hydrogen_is": "a hydroxyl", "hydrogen": [{"nearest_O_Å": 0.984, "next_O_Å": 1.72, "between_those_O_Å": 2.68, "nearest_O's_metals": "In at 2.12 Å (6 O), In at 2.28 Å (5 O)", "Bader_charge_e": 0.6}], "trapped_electrons": {"of_the_highest_filled_level": "Ga with 3 O has 20% (and gains 0.62 e), In with 5 O has 15% (and gains 0.47 e)", "closest_of_those_metals": "Ga–In at 2.65 Å, against 3.32 in the perfect film"}, "from_the_chosen_site_Å": 3.24, "film's_change": {"furthest_move": "O by 2.01 Å", "move_over_0.5_Å": "3 O and 1 Ga", "bonds_broken": "1 In–O and 2 Ga–O", "bonds_made": "2 In–O and 1 Ga–O"}, "atoms_within_3.5_Å_xyz": "H 0.00 0.00 0.00; O -0.03 0.11 0.98; O 0.44 0.12 -1.66; O -0.69 -2.18 -0.13; Ga 0.86 -1.75 -1.46; In -1.08 1.95 1.09; In 2.21 0.38 1.36; Ga -0.79 -2.11 1.79; O 1.04 2.44 1.62; In -1.12 1.33 -2.58; Zn 2.34 0.72 -1.92; O -0.95 2.84 -0.86; O -2.94 0.76 0.84; Ga 2.25 -2.26 1.20; O -0.99 -0.89 3.21", "H's_wavenumbers_cm⁻¹": [3318, 1167, 752], "trapped_electrons'_Kohn–Sham_level_eV": {"r²SCAN": -0.23, "HSE06": -0.79, "DD-PBE0": -1.51, "HISS": -1.31, "HSE06, relaxed": -0.87}, "formation_energy_eV": {"r²SCAN": 1.49, "HSE06": 1.38, "DD-PBE0": 1.05, "HISS": 1.25, "HSE06, relaxed": 1.35}, "of_which_the_images'_correction_in_r²SCAN_eV": 0.06, "to_add_for_a_free_energy_eV": {"for its H, against 0.05 bar of H₂": {"100 °C": 0.44}}, "relaxed_at_+1,_in_r²SCAN_at_the_lower_cutoff": {"over_the_form_given_at_+1_eV": 1.03, "film's_furthest_atom_from_its_first_place_Å": 1.7}}], "level_(+1/−1)_from_the_conduction_edge_eV": {"r²SCAN": 1.22, "HSE06": 1.02, "DD-PBE0": 0.67, "HISS": 0.53, "HSE06, relaxed": 0.99}, "that_level_with_each_form_at_−1_eV": {"searched as H⁻ on metal": {"r²SCAN": 1.24, "HSE06": 1.02, "DD-PBE0": 0.67, "HISS": 0.53, "HSE06, relaxed": 0.99}, "searched as a hydroxyl beside two trapped electrons": {"r²SCAN": 1.22, "HSE06": 1.09, "DD-PBE0": 0.75, "HISS": 0.82, "HSE06, relaxed": 1.05}}, "stable_charge_at_the_conduction_edge,_before_any_hop": {"r²SCAN": "+1", "HSE06": "+1", "DD-PBE0": "+1", "HISS": "+1", "HSE06, relaxed": "+1"}, "those_methods_agree_on_it": true, "repeats": [{"method": "r²SCAN in VASP 6.6.1, with its usual PAW potentials (In_d, Ga_d, Zn, O and H), at 600 eV and at the same k-point and structures. Where a filled level lies within 0.5 eV of the conduction edge, the lower of a singlet and a triplet is taken. A charged cell's PBEsol start warns of BRMIX, as it begins from neutral atoms. The gases, the alignment, the gap and the edge are VASP's own, the last two from a run at Γ alone.", "cell's_gap_eV": 1.2, "formation_energy_by_charge,_with_the_first_form_at_−1_eV": {"+1": -0.93, "−1": 1.61}, "level_(+1/−1)_with_the_first_form_at_−1,_from_the_conduction_edge_eV": 1.27}], "notes": ["In the second form at −1, in r²SCAN, the highest filled level lies over the conduction edge or within 0.3 eV of it, so in a larger cell the band may take its electrons.", "In the second form at −1, a start whose charge was trapped further off, and so doesn't count as this defect's, lay 0.3 eV lower in the search.", "In the second form at −1, the film doesn't go back once the defect is undone, but in r²SCAN stays 1.45 eV over where it began."], "note_on_the_runs": "A run of rough relaxations has up to four, with the time of all and the steps of the longest.", "run_times": ["rough r²SCAN relaxations of a search, in our DFT code, 31 runs (168 to 169 atoms): 49 to 631 s each on 8 vCPUs (AMD EPYC, Intel Xeon).", "relaxations with a learned potential, and not DFT, 2 runs (169 atoms): 5 to 8 s each on one shared H100.", "r²SCAN relaxation and single point, in our DFT code, 5 runs (168 to 169 atoms): 214 to 389 s each on 8 vCPUs (AMD EPYC, Intel Xeon).", "single points in HSE06, DD-PBE0, HISS, with the search for lower states, in our DFT code, 3 runs (168 to 169 atoms): 42 to 55 s each on one H200.", "HSE06 relaxation and single point, in our DFT code, 3 runs (168 to 169 atoms): 23 to 29 s each on one H200.", "r²SCAN force constants by finite differences, in our DFT code, 3 runs (169 atoms): 232 to 553 s each on 8 vCPUs (AMD EPYC).", "the molecule H₂ in each method, in our DFT code (2 atoms): 46 s on one H200.", "rough r²SCAN relaxations of a search, in our DFT code, 27 runs (168 to 169 atoms): 149 to 2,832 s each on 4 vCPUs (AMD EPYC, Intel Xeon).", "single points in HSE06, DD-PBE0, HISS, with the search for lower states, in our DFT code (169 atoms): 44 s on one H100.", "HSE06 relaxation and single point, in our DFT code (169 atoms): 33 s on one H100.", "single points in r²SCAN, HSE06, DD-PBE0, HISS, with the search for lower states, in our DFT code (168 atoms): 120 s on one H200.", "single points in HSE06, with the search for lower states, in our DFT code (168 atoms): 41 s on one H200."]}